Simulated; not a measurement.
{"formula": "CuAl5Te8", "space_group": "C2", "property": "piezoelectric response", "method": {"name": "r²SCAN+rVV10, from the Berry phases and stresses of strained cells, the Born charges and the vibrations at Γ, at 0 K, with the response to a field in r²SCAN", "program": "dft", "known_error": "In our tests of r²SCAN on three crystals like wurtzite, d₃₃ was 2 to 20% from the measured one, and a soft crystal's coefficients, or those whose electrons' and atoms' parts largely cancel, can be much further off."}, "notes": ["The coefficients are the independent ones of one domain, in Voigt's notation, with x along a and y in the plane of a and b. e is for a held strain, and d for a free crystal. Both change sign in the inverted crystal.", "The values leave out spin–orbit coupling.", "The remaining notes are on the crystal's structure and ground state.", "r²SCAN+rVV10 puts Cu's and Ag's filled d levels too high, so such a compound's gap is typically 0.6 to 1.1 eV too narrow, and can close.", "With spin–orbit coupling a gap in r²SCAN+rVV10 is usually too narrow, so it needn't be nearer the real one than the gap without."], "caution": "Some of these results are doubtful; see the notes after them.", "values": {"largest_longitudinal_e_C_per_m2": 0.06, "largest_longitudinal_d_pC_per_N": 1.0, "largest_shear_d_pC_per_N": 2.3, "size_of_hydrostatic_d_pC_per_N": 0.1, "largest_longitudinal_g_mV_m_per_N": 11.4, "largest_thickness_coupling_k2_percent": 0.1, "largest_shear_thickness_coupling_k2_percent": 0.1, "largest_clamped_film_e31f_C_per_m2": 0.08, "largest_harvesting_figure_GPa": 0.08, "e_C_per_m2": {"e14": 0.02, "e16": -0.04, "e21": -0.08, "e22": 0.02, "e23": 0.07, "e25": 0.01, "e34": 0.04, "e36": 0.02}, "d_pC_per_N": {"d14": 0.7, "d16": -1.2, "d21": -1.4, "d22": 0.5, "d23": 1.0, "d25": 0.3, "d34": 1.2, "d36": 0.5}, "elastic_constants_GPa": {"C11": 73.5, "C12": 29.1, "C13": 11.1, "C22": 57.0, "C23": 28.7, "C33": 73.2, "C44": 30.7, "C55": 14.4, "C66": 30.8, "C15": -0.3, "C25": 0.0, "C35": 0.1, "C46": 0.0}}, "structure": {"cell": {"a": 8.445, "b": 11.824, "c": 8.45, "beta": 89.91}, "sites": [["Cu", "2a", 0, 0, 0], ["Al", "2a", 0, 0.488, 0], ["Al", "2b", 0, 0.0107, 0.5], ["Al", "2b", 0, 0.499, 0.5], ["Al", "4c", 0.237, 0.2493, 0.7545], ["Te", "4c", 0.009, 0.6318, 0.7524], ["Te", "4c", 0.0194, 0.1299, 0.2441], ["Te", "4c", 0.243, 0.8686, 0.9879], ["Te", "4c", 0.2466, 0.8678, 0.5146]], "relaxed_in": "r²SCAN+rVV10", "starting_structure": "a guess, made by putting other elements into another crystal's structure, and relaxing or resizing it with learned potentials"}, "ground_state": {"method": "r²SCAN+rVV10", "program": "dft", "energy_above_hull_meV_per_atom": 0, "magnetic_order": "none"}, "notes_on_the_results": {"notes": ["The longitudinal e is largest in size along (x, y, z) = (0.11, 0.61, 0.79), at +0.06 C/m². Of that, −0.48 comes from the electrons with the atoms held, and +0.54 from the atoms' shifts.", "A plate's most nearly longitudinal thickness vibration has a coupling k² of up to 0.1%, with the plate's normal along (x, y, z) = (0.14, 0.62, 0.78). Along it, the static permittivity with the cell held is 9.8, and the stiffness against stretching is 78 GPa. A shear thickness vibration's k² is up to 0.1%, with the normal along (x, y, z) = (0.58, 0.70, 0.42). Its motion is along (x, y, z) = (−0.62, 0.11, 0.78), with an e of 0.06 C/m² in size and a stiffness at zero field of 30.2 GPa. The static permittivity along that normal is 9.9.", "In a film that its substrate holds in the plane, the transverse coefficient e₃₁,f, which is the charge on its faces for a stretch in the plane, is up to 0.08 C/m² in size, with the film's normal along b. With that normal, e₃₁,f is −0.08 C/m² for a stretch along (x, y, z) = (1.00, 0.00, −0.04), against +0.06 for one across that. Of the −0.08, +0.44 comes from the electrons with the atoms held, and −0.52 from the atoms' shifts, to which the vibration at 258 cm⁻¹ (84% Al and 16% Te, by kinetic energy) gives −0.38. The harvesting figure e₃₁,f²/ε is up to 0.08 GPa, with the normal along b, where the film's relative permittivity is 10.2.", "In size, the largest longitudinal d is 1.0 pC/N, along (x, y, z) = (0.12, 0.65, 0.75). The largest voltage coefficient g of a plate with electrodes on its faces, which is d over the free crystal's permittivity, both along its normal, is 11.4 mV m/N, along (x, y, z) = (0.12, 0.64, 0.76). The largest shear coefficient of any cut is 2.3 pC/N in size, with the field along b, and the shear in the plane normal to the field. The hydrostatic coefficient, which is the polarisation that an equal pressure on all sides gives, is 0.1 pC/N in size. For a field along the polar axis, in whichever sense gives the larger result, the least of the three principal strain coefficients is −1.0 pC/N.", "No total e here reaches 0.1 C/m², and two programs' values can differ by 0.02 C/m², so e and the figures that follow from it are rough."]}, "run_times": {"this_property": ["r²SCAN+rVV10 finite-difference Γ-point phonons with their ground state (14 atoms, 63 k-points): 8.2 min on 16 vCPUs (Intel Xeon).", "r²SCAN DFPT permittivity and Born charges with their ground state (14 atoms, 63 k-points, further k-points of its own for the field's response): 1.9 min on 16 vCPUs (Intel Xeon).", "r²SCAN+rVV10 single point with Berry-phase polarisation, 9 runs (14 atoms, 100 k-points): 16 to 33 s each on 16 vCPUs (Intel Xeon), summing to 3.9 min.", "Together these used 3.7 vCPU-hours."]}}